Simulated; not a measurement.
{"formula": "MgZnO2", "space_group": "R-3m", "property": "point defect", "of": {"defect": "Mg on Zn's site"}, "method": {"name": "r²SCAN supercell at one k-point, searched from several starting structures in PBEsol, corrected for its size, and set against HSE06's band edges", "program": "VASP 6.6.1, with our DFT code for the band edges and the permittivity, and pydefect 0.10.1 for the correction", "known_error": "This sort of defect wasn't checked systematically, but donors' levels deeper than 0.1 eV were 0.4 eV from measured ones on average, and anion vacancies' 0.6 eV; formation energies were 0.5 eV off for Schottky and Frenkel pairs, nearly all in halides, and a like calculation of neutral oxygen vacancies was 0.8 eV off."}, "notes": ["Charges from +2 to −2 were calculated, in a supercell of 80 atoms whose images lie 9.9 Å apart. There, at one mean-value k-point, away from Γ, VASP relaxed 15 defect structures with PBEsol, and then, with r²SCAN, the best at each charge that the defect held. A relaxation stops, often at its first step in the second functional, once it is predicted to gain under 4 meV more in the first or 8 meV in the second, and that gain is counted. One that runs out of steps may have up to 50 meV left. The size correction (after Kumagai and Oba) uses a static permittivity of 14.0 to 16.5 by axis.", "An electron that might trap itself beside it wasn't sought. Only the nearest neighbours are listed, so longer bonds may be left out. HSE06 often makes so wide a gap too narrow, by a few tenths of an eV or, in the widest, by over 2 eV, so levels may lie further from one edge or both than is given, and one just inside the true gap may be missed. The edges' error also passes into the formation energies of charged states, and of those with a shallow or localised carrier.", "The remaining notes are on the crystal's structure and ground state.", "The gap in r²SCAN is typically 20 to 30% too narrow, by our tests."], "caution": "Some of these results are doubtful; see the notes after them.", "structure": {"cell": {"a": 3.001, "c": 14.626}, "sites": [["Mg", "3a", 0, 0, 0], ["Zn", "3b", 0, 0, 0.5], ["O", "6c", 0, 0, 0.2523]], "relaxed_in": "r²SCAN", "starting_structure": "a calculated one from the Alexandria database"}, "values": {"host_band_gap_eV": 4.47, "stable_charges": [0], "transition_levels": [], "formation_energy_with_fermi_level_at_valence_band_top_eV": {"0": -0.32}, "formation_energy_with_fermi_level_in_mid_gap_eV": -0.32, "growth_for_these_energies": {"favours_the_defect": "most", "chemical_potentials_from_elements_at_0_K_eV": {"Mg": -4.85, "Zn": -2.17}, "in_equilibrium_with": ["the phases into which the crystal would decompose, in its place", "solid MgO from the Materials Project", "solid ZnO from the Materials Project"]}}, "ground_state": {"method": "r²SCAN", "program": "our DFT code", "energy_above_hull_meV_per_atom": 50, "magnetic_order": "none"}, "notes_on_the_results": {"notes": ["Its formation energy is below zero at every Fermi level, so either the crystal takes up this defect in bulk, or a competing phase that would limit it isn't listed.", "Aligned by the mean electrostatic potential, HSE06's valence-band top lies 0.92 eV below r²SCAN's, and its conduction-band bottom 0.19 eV above r²SCAN's, whose gap is 3.36 eV with the supercell's settings. Unless it is said below, a deep level stays put while those edges move, so its depth changes by that edge's shift.", "At a charge of 0, it has 6 O at 2.12 Å, where Zn had 6 O at 2.14 Å. At a charge of +1 the defect has the localised hole. 32% of its orbital is on one Zn, with 54% in all on four O nearby. The Zn's 6 bonds to O, of 2.14 Å, change by between −0.12 and +0.02 Å.", "These energies put the crystal 50 meV per atom above its competing phases of other formulas, so it is taken as level with them, which narrows the chemical potentials' range or fixes them.", "The following capture's numbers are only for information, and aren't settled, since the energy of one of its two charges isn't. At a charge of +1 the defect can capture an electron from the conduction-band bottom, which frees 4.04 eV. The atoms then move, by 1.3 amu^½ Å in mass-weighted distance, and give 0.92 eV to phonons, so the emission peaks at 3.12 eV. Of that relaxation, 0.41 eV is the correction for the cell's size, mostly for the ions' polarisation beyond it. The motion and its forces are only those within the cell. By the forces that set off that motion, the phonons' mean energy is 66 meV, and so the Huang–Rhys factor is 14. That makes the band 0.58 eV wide at half its height in the cold, and 0.63 eV at 300 K. The two states' parabolas cross 2.6 eV up, which is the classical barrier to capture without light. Any error in HSE06's gap passes into these energies.", "A hole traps itself beside it by 0.42 eV, and in the perfect crystal by 0.42 eV, so the defect hardly binds it, and the energy and levels at a charge of +1 aren't counted.", "These numbers aren't settled, and are only for information. With the Fermi level at the valence-band top, the formation energy came out at 0.75 eV at a charge of +2 and −0.74 eV at +1. A localised carrier's energy is from an orbital of the distorted cell without it, and moves with its band edge from r²SCAN to HSE06. Counted from the valence-band top, the runs put the level (+1/0) at 0.42 eV.", "O₂ is taken as no richer than at 1000 K and 1 bar, and all else is at 0 K. No growth is in equilibrium with so unstable a crystal. Its own atoms' chemical potentials are on average 0.05 eV higher than those that are used, and one element's may be many times that, which would shift the formation energies, but not the levels."]}, "run_times": {"this_property": ["Our DFT code, r²SCAN single point (4 atoms, 256 k-points): 5 s on 4 vCPUs (AMD EPYC).", "Our DFT code, HSE06 single point with band energies (4 atoms, 196 k-points, bands at 2 k-points): 9 s on 16 vCPUs (AMD EPYC).", "Our DFT code, r²SCAN single point with band energies (4 atoms, 500 k-points, bands at 4 k-points): 3 s on 4 vCPUs (AMD EPYC).", "Our DFT code, r²SCAN DFPT Γ-point phonons, permittivity and Born charges with their ground state (4 atoms, 256 k-points, further k-points of its own for the field's response): 10 s on 4 vCPUs (AMD EPYC).", "pydefect, finite-size charge corrections, 16 runs: 2 to 4 s each on 4 vCPUs (Intel Xeon), summing to 37 s.", "Its runs, timed or not, include those on the perfect crystal, and any on an element, but not those behind its hull of competing phases."]}}